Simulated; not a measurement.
{"formula": "AcTiAsO2", "space_group": "Cmcm", "property": "lattice thermal conductivity", "of": {"temperature_K": 300}, "method": {"name": "the phonons' Boltzmann equation with three-phonon, four-phonon and isotope scattering but none by electrons, and wave-like tunnelling between branches, on forces from r²SCAN", "program": "The DFT code, phono3py 4.13 and FourPhonon 1.3, with our own scripts for the force constants", "known_error": "In our test of r²SCAN near 300 K on 44 crystals that are bonded in three dimensions, it lay typically 13% above single crystals' measured values and 50% above polycrystals', and one in ten was off by a factor of 2. None of those was a metal or a magnet, or held hydrogen."}, "notes": ["The crystal is taken as perfectly ordered, and any mixing of its elements on one kind of site, as in a solid solution, would usually lower the conductivity, and greatly if their masses differ widely.", "The conductivity is a mean over directions, for the perfect lattice as it is at 0 K, whether or not that survives to this temperature.", "The force constants were fitted to the forces in 128 randomly displaced supercells, without the long-range forces of Born charges, which need a gap.", "In r²SCAN the crystal has no gap, or one of under 0.1 eV. Heat that electrons carry, which is most of a good metal's, is left out, and so is their scattering of phonons. In our test, InAs, InSb and black phosphorus, whose calculated gaps are under 0.1 eV, came within 13% of their measured conductivities. Cu, TiC and θ-TaN came within 15% of the lattice's part in published calculations that have that scattering, but W was 4 times as high. Al was about 2 to 3.5 times as high as published even without it. TiN, HfN, TaC and NbC, which were checked for their high values, were 4 to 9 times as high as published lattice parts.", "The strongest bonds set the cubic forces' share, which says little of a loosely held atom.", "The carriers' medians are weighted by the heat that each mode carries, and that of the free path needn't be the product of the other two. These medians follow whichever modes still carry the heat, so more scattering can raise them.", "Branches are counted from the lowest at each wavevector.", "The phonons' mesh has 910 wavevectors, and a listed mode's share of the heat is that of all its equivalent wavevectors together. The modes nearest Γ also stand for the longer waves that the mesh misses, so their shares, and those of the lowest frequencies, depend on the mesh. The four-phonon rates are sampled at random, so the lifetime and share of a mode that is scattered mostly that way can be far off.", "Tunnelling between branches is in the conductivity, and is left out of the shares of the heat and of the medians.", "The heat capacity and the diffusivity too are the vibrations' alone.", "The supercells' electrons are smeared by 0.2 eV, which weakens any anomaly that comes from the Fermi surface.", "Ac is taken as one isotope, and the defects that radioactive decay leaves in a real crystal, which lower its conductivity, are left out.", "Wavevectors q are in the reciprocal axes of the conventional cell. After ≡ comes the shortest equivalent one.", "The vibrations are calculated without spin–orbit coupling, which can shift them with such heavy atoms."], "caution": "The crystal's structure or ground state is in some doubt; see the notes after the results.", "structure": {"cell": {"a": 3.886, "b": 11.998, "c": 7.273}, "sites": [["Ac", "4c", 0, 0.274, 0.25], ["Ti", "4a", 0, 0, 0], ["As", "4c", 0, 0.5437, 0.25], ["O", "8f", 0, 0.1544, 0.5483]], "relaxed_in": "r²SCAN", "starting_structure": "a calculated one from the Alexandria database"}, "values": {"conductivity_W_per_m_K": 3.7, "conductivity_by_axis_W_per_m_K": {"a": 3.9, "b": 3.5, "c": 3.7}, "isotopically_pure_conductivity_W_per_m_K": 3.7, "conductivity_in_100_nm_grains_W_per_m_K": 2.7, "conductivity_by_axis_within_one_100_nm_grain_W_per_m_K": {"a": 3.1, "b": 2.3, "c": 2.9}, "frequency_below_which_heat_is_carried_in_100_nm_grains_cm-1": {"50%": 87, "90%": 329}, "percent_of_heat_by_the_lowest_three_branches_in_100_nm_grains": 46, "lattice_thermal_diffusivity_mm2_per_s": 1.8, "isochoric_heat_capacity_MJ_per_m3_K": 2.13, "heat_carriers": {"median_free_path_nm": 16, "median_speed_km_per_s": 2.6, "median_lifetime_ps": 6.9, "percent_of_heat_capacity_that_carries_half_the_heat": 1.5}, "frequency_below_which_heat_is_carried_cm-1": {"50%": 63, "90%": 289}, "percent_of_heat_by_frequency_cm-1": {"0 to 50": 42, "50 to 100": 26, "100 to 150": 16, "150 to 200": 5, "200 to 250": 1, "250 to 300": 1, "300 to 350": 4, "350 to 400": 2, "over 400": 4}, "percent_of_heat_by_branch": {"1": 23, "2": 20, "3": 16, "4": 4, "5": 4, "6": 3, "7 to 30": 30}, "modes_that_carry_the_most_heat": [{"branch": 3, "at": "q = (1/13, 1/5, 0)", "equivalent_wavevectors": 4, "frequency_cm-1": 45, "speed_km_per_s": 5.0, "lifetime_ps": 38, "percent_of_heat": 4.6}, {"branch": 1, "at": "q = (1/13, 0, 0)", "equivalent_wavevectors": 2, "frequency_cm-1": 20, "speed_km_per_s": 3.0, "lifetime_ps": 110, "percent_of_heat": 3.0}, {"branch": 2, "at": "q = (0, 1/5, 0)", "equivalent_wavevectors": 2, "frequency_cm-1": 17, "speed_km_per_s": 3.0, "lifetime_ps": 130, "percent_of_heat": 2.8}, {"branch": 3, "at": "q = (0, 1/5, 1/7)", "equivalent_wavevectors": 4, "frequency_cm-1": 44, "speed_km_per_s": 5.0, "lifetime_ps": 21, "percent_of_heat": 2.5}, {"branch": 1, "at": "q = (0, 1/5, 0)", "equivalent_wavevectors": 2, "frequency_cm-1": 17, "speed_km_per_s": 3.0, "lifetime_ps": 110, "percent_of_heat": 2.2}, {"branch": 1, "at": "q = (0, 0, 1/7)", "equivalent_wavevectors": 2, "frequency_cm-1": 20, "speed_km_per_s": 3.0, "lifetime_ps": 83, "percent_of_heat": 2.2}, {"branch": 3, "at": "q = (0, 0, 1/7)", "equivalent_wavevectors": 2, "frequency_cm-1": 32, "speed_km_per_s": 4.8, "lifetime_ps": 31, "percent_of_heat": 2.1}, {"branch": 3, "at": "q = (0, 1/5, 0)", "equivalent_wavevectors": 2, "frequency_cm-1": 32, "speed_km_per_s": 5.6, "lifetime_ps": 26, "percent_of_heat": 1.9}], "heat_capacity_weighted_anharmonic_linewidth_percent_of_frequency": 2.9, "cubic_forces_at_classical_thermal_displacements_percent_of_harmonic": 17, "four_phonon_percent_of_heat_carrying_phonons_scattering": 19, "tunnelling_percent_of_conductivity": 5}, "ground_state": {"method": "r²SCAN", "program": "dft", "energy_above_hull_meV_per_atom": 0, "magnetic_order": "none"}, "notes_on_the_results": {"notes": ["The conductivity would be 35% higher without four-phonon scattering, and 1% lower in the relaxation-time approximation.", "Our own correction for the longest sound waves, which phono3py's mesh samples poorly, gives 11% of the conductivity.", "The grains' walls are taken to scatter every phonon. The conductivity in grains includes 0.18 W/(m K) of tunnelling, which was calculated again with the walls' scattering added to the modes' widths. The values by axis within one grain include tunnelling.", "Tunnelling isn't calculated again for the mean values without four-phonon scattering and with one isotope of each element, but is held at 0.18 W/(m K).", "By the fitted force constants, the lowest optical mode at Γ is 65 cm⁻¹, moving the atoms mostly along a, with 100% of its kinetic energy on Ti; and the lowest mode of the waves that double the cell, at the zone-boundary point q = (1, 0, 0) ≡ (0, 1, 0), is 56 cm⁻¹, moving the atoms mostly along a, with 100% of its kinetic energy on Ti. A mode can be low because its atoms are heavy, so these shares needn't show which atom is held most loosely.", "A separate calculation of its harmonic spectrum, by frozen waves, found no imaginary mode at its own wavevectors.", "The remaining notes are on the crystal's structure and ground state.", "The ground state's bands, in r²SCAN, touch or overlap only slightly, and that functional can close a real gap."]}, "run_times": {"this_property": ["Drawing of randomly displaced supercells: 1 s on 4 vCPUs (AMD EPYC).", "r²SCAN single point, 132 runs: from 19 s (30 atoms, 36 k-points) to 5.2 min (50 atoms, 60 k-points) on 16 vCPUs, summing to 3.5 h.", "phono3py and FourPhonon, phonon Boltzmann transport with three-phonon scattering and randomly sampled four-phonon processes, after a fit of force constants to given forces (10 atoms, 910 three-phonon q-points): 5.0 min on 16 vCPUs (AMD EPYC).", "Together these used 58 vCPU-hours."]}}